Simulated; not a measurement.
{"formula": "SrCl2·6H2O", "space_group": "P321", "property": "dielectric response", "method": {"name": "r²SCAN perturbation theory for the field, and r²SCAN+rVV10 finite displacements for the vibrations, at 0 K", "program": "dft"}, "notes": ["Harmonic stretches of bonds to H lie several per cent above the real ones.", "Any group that turns in the real crystal, and would add to the static permittivity, is held here in one orientation.", "The indices and the reflectance, at normal incidence, hold well below the gap and above the vibrations, and the polarisability is by Clausius and Mossotti's relation. A single permittivity is a mean over directions, and the single index and the reflectance follow from the mean electronic permittivity. The principal indices are listed lowest first, and the birefringence is their spread.", "Tensors have x along a and y in the plane of a and b, and a Born tensor is that of the atom at its site's listed position, with a row for each direction of the field. An element's sites are numbered in the structure's order.", "The listed frequencies are harmonic, at Γ and transverse, with each degenerate set given once. Stability away from Γ wasn't calculated.", "The static permittivity is for a cell that keeps its shape, so it leaves out any part from a piezoelectric strain.", "The remaining notes are on the crystal's structure and ground state.", "The gap in r²SCAN+rVV10 is typically 20 to 30% too narrow, by our tests."], "structure": {"cell": {"a": 7.886, "c": 4.013}, "sites": [["Sr", "1a", 0, 0, 0], ["O", "3e", 0.3245, 0, 0], ["O", "3f", 0.7768, 0, 0.5], ["H", "6g", 0.0981, 0.4472, 0.0998], ["H", "6g", 0.1129, 0.7576, 0.5185], ["Cl", "2d", "1/3", "2/3", 0.4273]], "relaxed_in": "r²SCAN+rVV10", "starting_structure": "a measured one from the Crystallography Open Database"}, "values": {"static_permittivity": 6.27, "electronic_permittivity": 2.37, "ionic_permittivity": 3.9, "refractive_index": 1.54, "principal_refractive_indices": [1.507, 1.557, 1.557], "birefringence": 0.051, "reflectance_below_the_gap": 0.045, "electronic_polarisability_Å3_per_formula_unit": 16.2, "static_permittivity_tensor": [[5.21, 0, 0], [0, 5.21, 0], [0, 0, 8.39]], "electronic_permittivity_tensor": [[2.42, 0, 0], [0, 2.42, 0], [0, 0, 2.27]], "born_charges_e": [{"site": "Sr", "mean": 2.44, "tensor": [[2.47, 0, 0], [0, 2.47, 0], [0, 0, 2.38]]}, {"site": "O1", "mean": -1.08, "tensor": [[-0.94, 0, 0], [0, -1.25, 0.2], [0, 0.2, -1.06]]}, {"site": "O2", "mean": -1.11, "tensor": [[-1.11, 0, 0], [0, -1.26, -0.01], [0, -0.1, -0.96]]}, {"site": "H1", "mean": 0.53, "tensor": [[0.42, 0.3, 0.14], [0.3, 0.6, 0.25], [0.12, 0.24, 0.58]]}, {"site": "H2", "mean": 0.56, "tensor": [[1.01, -0.08, -0.06], [-0.11, 0.31, 0.03], [-0.13, 0.05, 0.35]]}, {"site": "Cl", "mean": -1.2, "tensor": [[-1.32, 0.04, 0], [-0.04, -1.32, 0], [0, 0, -0.95]]}], "infrared_active_frequencies_cm-1": [75, 98, 111, 120, 125, 178, 180, 201, 204, 232, 241, 253, 289, 393, 433, 437, 447, 533, 545, 548, 670, 694, 704, 1622, 1648, 3492, 3516, 3537, 3544, 3592, 3666], "permittivity_that_each_adds": [0.72, 0.7, 0.42, 0.08, 0.37, 0.0, 0.01, 0.25, 0.03, 0.01, 0.11, 0.07, 0.0, 0.07, 0.61, 0.02, 0.07, 0.0, 0.03, 0.12, 0.04, 0.01, 0.04, 0.01, 0.0, 0.01, 0.03, 0.0, 0.0, 0.02, 0.0], "other_optical_frequencies_cm-1": [97, 249, 272, 470, 675, 1610, 1646, 3503, 3577], "highest_polar_longitudinal_frequency_cm-1": 3679}, "measured": ["The measured refractive index is 1.487, for light polarised along c, by oil immersion, on grains (Swanson et al., NBS Circular 539, 1955).", "The measured refractive index is 1.536, for light polarised in the basal plane, by oil immersion, on grains (Swanson et al., NBS Circular 539, 1955).", "An index that is measured with visible or near-infrared light lies above its long-wavelength limit, and the more so the nearer the light is to the gap.", "Measured: refractive index 1.5364 (at 589 nm).", "Measured: static permittivity 8.52 (298 K)."], "ground_state": {"method": "r²SCAN+rVV10", "program": "dft", "energy_above_hull_meV_per_atom": 0, "magnetic_order": "none"}, "notes_on_the_results": {"notes": ["Of the 3.90 that the ions add to the mean permittivity, 0.72 comes from the vibration at 75 cm⁻¹ (kinetic energy 55% Cl, 28% Sr and 15% O), 0.70 from that at 98 cm⁻¹ (49% O, 30% Cl and 17% Sr) and 0.61 from that at 433 cm⁻¹ (93% H). The polar vibrations' mean frequency, weighted by what each adds and taken over inverse squares, is 118 cm⁻¹.", "The lowest optical vibration's kinetic energy is 55% Cl, 28% Sr and 15% O, and the highest one's 93% H."], "on_the_method": {"known_error": "In our tests against measurements, in r²SCAN, electronic permittivities of main-group and closed-shell compounds were typically 4% too high (65 crystals), and static ones under 20 were 4% off (85, mostly measured at room temperature), but no tested crystal was molecular or hydrogen-bonded."}}, "run_times": {"this_property": ["r²SCAN+rVV10 finite-difference Γ-point phonons with their ground state (21 atoms, 45 k-points): 60 s on 16 vCPUs (AMD EPYC).", "r²SCAN DFPT permittivity and Born charges with their ground state (21 atoms, 45 k-points, further k-points of its own for the field's response): 10 s on 16 vCPUs (AMD EPYC).", "Together these used 19 vCPU-minutes."]}}